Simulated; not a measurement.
{"formula": "La3Rh8In", "space_group": "R3m", "property": "relaxed structure and formation energy", "method": {"name": "r²SCAN", "program": "dft", "known_error": "On alloys and other crystals with few anions or none in our tests, it missed measured formation enthalpies by 0.05 eV per atom and volumes by 1.5% on average. Its competing phases and elements may have used any of our builds. Put on one zero, their energies agreed within 0.13 meV per atom in nine of ten, but about one magnetic run in fifty ended in another state."}, "notes": ["A learned potential took the relaxation's first steps, and DFT finished it. No distortion of lower symmetry was looked for, except any that an order of spins or orbitals brings, so the crystal may be unstable against one.", "The hull is built from a list of measured and predicted phases of these elements, in the same method. Most of those were relaxed by a learned potential and then loosely by DFT, which in a few left the potential's cell as it was.", "In our tests the cohesive energies of 22 transition metals missed by 0.4 eV per atom on average, and a compound carries its elements' errors in proportion.", "The states at the Fermi level are averaged over about 0.1 eV.", "A label such as La1 counts that element's sites, in the structure's order.", "The formation energy is relative to double hcp La, fcc Rh and tetragonal In.", "Our list of phases has no other structure of this formula, so none was compared."], "structure": {"cell": {"a": 5.366, "c": 26.389}, "sites": [["La", "3a", 0, 0, 0], ["La", "3a", 0, 0, 0.127], ["La", "3a", 0, 0, 0.5055], ["Rh", "3a", 0, 0, 0.3143], ["Rh", "3a", 0, 0, 0.8146], ["Rh", "9b", 0.1663, 0.8337, 0.8999], ["Rh", "9b", 0.1679, 0.8321, 0.3965], ["In", "3a", 0, 0, 0.6286]], "relaxed_in": "r²SCAN", "before_relaxation": {"source": "a calculated one from the Alexandria database", "space_group": "R3m", "cell": {"a": 5.397, "c": 26.669}, "sites": [["La", "3a", 0, 0, 0], ["La", "3a", 0, 0, 0.1275], ["La", "3a", 0, 0, 0.5057], ["Rh", "3a", 0, 0, 0.3147], ["Rh", "3a", 0, 0, 0.815], ["Rh", "9b", 0.1664, 0.8336, 0.8998], ["Rh", "9b", 0.1676, 0.8324, 0.3972], ["In", "3a", 0, 0, 0.6285]]}}, "values": {"formation_energy_eV_per_atom": -0.584, "energy_above_hull_meV_per_atom": 52, "cohesive_energy_eV_per_atom": 5.39, "band_gap_eV": 0.0, "states_at_fermi_level_per_eV_per_atom": 0.95, "unenhanced_sommerfeld_coefficient_mJ_per_K2_per_mol_of_atoms": 2.24, "density_g_per_cm3": 10.26, "volume_Å3_per_atom": 18.28, "magnetic_order": "none", "dimensions_of_bonding": 3, "is_polar": true, "nearest_neighbours_Å": {"Rh–Rh": 2.64, "La–Rh": 3.06, "Rh–In": 3.08}, "neighbours": {"La1": "12 Rh (3 at 3.06, 3 at 3.14 and 6 at 3.16 Å), 3 In at 3.26 Å and 1 La at 3.35 Å", "La2": "12 Rh (3 at 3.15, 6 at 3.17 and 3 at 3.20 Å) and 4 La (3 at 3.32 and 1 at 3.35 Å)", "La3": "12 Rh (6 at 3.13, 3 at 3.16 and 3 at 3.27 Å), 1 In at 3.25 Å and 3 La at 3.32 Å", "Rh1": "6 Rh (3 at 2.64 and 3 at 2.67 Å), 3 La at 3.14 Å and 3 In at 3.14 Å [icosahedron]", "Rh2": "6 Rh (3 at 2.72 and 3 at 2.73 Å) and 6 La (3 at 3.15 and 3 at 3.16 Å) [icosahedron]", "Rh3": "6 Rh at 2.64 to 2.73 Å, 4 La (1 at 3.06, 2 at 3.13 and 1 at 3.20 Å) and 2 In at 3.14 Å [icosahedron]", "Rh4": "6 Rh at 2.66 to 2.72 Å, 1 In at 3.08 Å and 5 La (2 at 3.16, 2 at 3.17 and 1 at 3.27 Å) [icosahedron]", "In": "12 Rh (3 at 3.08 and 9 at 3.14 Å) and 4 La (1 at 3.25 and 3 at 3.26 Å)"}, "lowest_mixture_of_other_formulas": [{"formula": "LaRh2", "space_group": "Fd-3m", "share_of_atoms": 0.5, "formation_energy_eV_per_atom": -0.731, "structure_is_from": "the Materials Project"}, {"formula": "LaRh3", "space_group": "P6_3/mmc", "share_of_atoms": 0.333, "formation_energy_eV_per_atom": -0.553, "structure_is_from": "the Materials Project"}, {"formula": "RhIn", "space_group": "Pm-3m", "share_of_atoms": 0.167, "formation_energy_eV_per_atom": -0.515, "structure_is_from": "the Materials Project"}], "energy_above_that_mixture_meV_per_atom": 52}, "notes_on_the_results": {"notes": ["No lower state came from starting with parallel or opposed spins."]}, "run_times": {"relaxation_and_ground_state": ["The learned potential PET-MAD, first guess at the structure, which DFT may not use (12 atoms): 16 s on 4 vCPUs (AMD EPYC).", "r²SCAN single point, 19 runs (12 atoms): from 16 s (196 k-points, light settings) to 43 s (196 k-points, spin-polarised, light settings) on 4 vCPUs (AMD EPYC), summing to 10 min.", "r²SCAN single point, 3 runs (12 atoms, 196 k-points, spin-polarised, light settings): 20 to 27 s each on 16 vCPUs (AMD EPYC), summing to 68 s.", "r²SCAN relaxation, 2 runs (12 atoms): 10 s (196 k-points, 5 steps) and 16 s (500 k-points, 4 steps) on 16 vCPUs (AMD EPYC).", "r²SCAN single point with band energies (12 atoms, 242 k-points, bands at 98 k-points): 16 s on 16 vCPUs (AMD EPYC).", "Together these used 71 vCPU-minutes."]}}